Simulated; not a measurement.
{"formula": "TiSi", "space_group": "Pnma", "property": "vacancy", "of": {"defect": "Si vacancy", "charge": 0}, "method": {"name": "r²SCAN supercell, relaxed in a fixed cell", "program": "dft", "known_error": "In 25 pure metals the vacancy's energy was 0.3 eV from the measured one on average and up to 1.1 eV off; no alloy or metallic compound was checked, and of magnetic compounds only two oxides, whose O vacancies were 0.3 and 0.9 eV too high."}, "notes": ["It is in a supercell of 64 atoms that repeats every 10.0 Å.", "In the compound the chemical potential of Si is at most its element's, and wherever it is lower, the vacancy costs less by as much."], "caution": "Some of these results are doubtful; see the notes after them.", "structure": {"cell": {"a": 6.513, "b": 3.628, "c": 4.99}, "sites": [["Ti", "4c", 0.1759, 0.25, 0.1282], ["Si", "4c", 0.044, 0.25, 0.6449]], "relaxed_in": "r²SCAN", "starting_structure": "a calculated one from the Materials Project"}, "values": {"formation_energy_with_its_atom_put_in_its_element_eV": 2.83, "the_same_with_no_atom_moved_eV": 3.0, "element_as": "Si (space group Fd-3m)", "change_of_net_moment_muB": null}, "ground_state": {"method": "r²SCAN", "program": "dft", "energy_above_hull_meV_per_atom": 0, "magnetic_order": "none"}, "notes_on_the_results": {"notes": ["Relaxing moves the nearest atoms: 2 Si by 0.15 Å inwards on average; 7 Ti by 0.02 Å outwards on average.", "A learned potential (PET-OMat) gave DFT its first guess, and found no other low minimum by pushing the atoms around this vacancy.", "It came out with a moment of 1.2 μB, which isn't settled, since r²SCAN gives false moments to some non-magnetic metals."]}, "run_times": {"this_property": ["The learned potential PET-OMat, relaxations of a supercell with a vacancy (63 atoms, 1 defect position): 30 s on 16 vCPUs (AMD EPYC).", "r²SCAN relaxation in a fixed cell, 3 runs (3×3×3 k-mesh, 3 steps): from 2.6 min (63 atoms) to 8.7 min (63 atoms, spin-polarised) on 16 vCPUs, summing to 14 min.", "r²SCAN single point, 4 runs (63 atoms, spin-polarised): from 2.4 min (3×3×3 k-mesh) to 30 min (144 k-points) on 16 vCPUs (AMD EPYC), summing to 39 min.", "r²SCAN single point, 2 runs (8 atoms): 6 s (216 k-points) and 21 s (1,152 k-points) on 4 vCPUs (AMD EPYC).", "Together these used 14 vCPU-hours.", "Its runs, timed or not, include those on the perfect crystal, but not any shared ones behind its element's energy."]}}